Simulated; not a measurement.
{"formula": "Ni4Rh", "space_group": "I4/m", "property": "magnetic moments under pressure", "method": {"name": "r²SCAN, from cells of slightly less and more volume with the shape and atoms relaxed, at 0 K", "program": "dft", "known_error": "In our tests of r²SCAN on three strongly magnetic metals, the net moment's fall with pressure was within 12% of the measured one in two of them, but three times too small in YFe₂, and in 29 crystals whose d ln m/d ln V was 1 or more, another meta-GGA found no magnetic order in half, and typically differed by a factor of two in the rest."}, "notes": ["The remaining notes are on the crystal's structure and ground state.", "r²SCAN can give a metal moments that are too large, or that the real one lacks, and can choose the wrong order."], "caution": "The crystal's structure or ground state is in some doubt; see the notes after the results.", "structure": {"cell": {"a": 5.64, "c": 3.554}, "sites": [["Ni", "8h", 0.1958, 0.4017, 0], ["Rh", "2a", 0, 0, 0]], "relaxed_in": "r²SCAN", "starting_structure": "a calculated one from the Alexandria database"}, "values": {"log_moment_slope_with_log_volume": 0.76, "hydrostatic_bulk_modulus_GPa": 224}, "ground_state": {"method": "r²SCAN", "program": "dft", "energy_above_hull_meV_per_atom": 0, "magnetic_order": "ferromagnetic"}, "notes_on_the_results": {"notes": ["With 2% less and more volume (steps of 0.02 in ln V), and the shape and atoms relaxed, in the same magnetic order, the pressure changes by +4.71 and −4.26 GPa, which is a bulk modulus of 224 GPa. Each 1% of volume changes a by 0.34% and c by 0.33%.", "The integral of the spin density's size, which is 0.95 μB per atom, changes by −1.49% when squeezed and by +1.54% when stretched, so d ln m/d ln V is 0.76. The net moment changes by −0.047 and +0.049 μB per formula unit.", "The remaining notes are on the crystal's structure and ground state.", "The ground state leaves out spin–orbit coupling, which is strong on Rh, and can change or remove the moments, and with them the order and any gap."]}, "run_times": {"this_property": ["r²SCAN relaxation in a fixed cell, 5 runs (5 atoms, 2,048 k-points, spin-polarised): from 14 s (1 step) to 22 s (3 steps) on 16 vCPUs (AMD EPYC), summing to 89 s."]}}